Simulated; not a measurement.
{"formula": "CsSeCN", "space_group": "Pnma", "property": "surface energy and band edges", "of": {"face": "(1 0 0)", "termination": "Se, with C (out of CsC) at 1.35 Å, N at 2.27 Å, Cs (out of CsC) at 2.46 Å and Se at 4.04 Å beneath it as cut"}, "method": {"name": "r²SCAN+rVV10 on a slab, with HSE06 for the band edges that are marked so", "program": "dft", "known_error": "In our tests on ten faces, ionisation energies were on average 0.4 eV off in HSE06 and 0.8 in r²SCAN, and up to 1.1 and 1.7 too low (MgO), and seven faces' affinities 0.3 and 0.4 eV off on average, and up to 0.9 and 1.2; the surface energy is untested."}, "notes": ["The band edges are the crystal's own, and leave out the face's states in the gap.", "The cut isn't flat, but goes round some atoms.", "The cut breaks 18.7 Cs–Se (3.77 to 3.88 Å) and 3.7 Cs–N (3.16 Å) bonds per nm², besides 3.7 Cs–C (3.75 Å) contacts, for the two new faces together.", "The slab is bare and stoichiometric. A learned potential (PET-OMat) chose its cut and starting positions, from which r²SCAN+rVV10 relaxed it, with its middle held. A reconstruction may have been missed.", "The remaining notes are on the crystal's structure and ground state.", "The gap in r²SCAN+rVV10 is typically 20 to 30% too narrow, by our tests."], "structure": {"cell": {"a": 8.086, "b": 6.3, "c": 8.483}, "sites": [["Cs", "4c", 0.1803, 0.25, 0.1147], ["C", "4c", 0.1828, 0.25, 0.5564], ["N", "4c", 0.2968, 0.25, 0.4703], ["Se", "4c", 0.0156, 0.25, 0.6939]], "relaxed_in": "r²SCAN+rVV10", "starting_structure": "a calculated one from the Open Quantum Materials Database", "slab": {"atoms": 48, "thickness_A": 24.3, "surface_cell": {"a": 6.3, "b": 8.48, "gamma": 90.0}}}, "values": {"surface_energy_J_per_m2": 0.35, "ionisation_energy_eV": 6.78, "electron_affinity_eV": 2.55, "ionisation_energy_hse06_eV": 7.19, "electron_affinity_hse06_eV": 2.27, "gap_at_face_eV": 3.38, "filled_surface_states_above_valence_top_eV": 0.84, "tensile_surface_stress_averaged_over_directions_N_per_m": 0.1, "outer_atoms_move_out_from_slab_middle_A": {"Se": -0.16}}, "ground_state": {"method": "r²SCAN+rVV10", "program": "dft", "energy_above_hull_meV_per_atom": 125, "magnetic_order": "none"}, "notes_on_the_results": {"notes": ["Another cut of this face gives 0.23 J/m²."]}, "run_times": {"this_property": ["The learned potential PET-OMat, first guess at the structure, which DFT may not use (16 atoms): 12 s on 4 vCPUs (AMD EPYC).", "The learned potential PET-OMat, screening and relaxations of candidate slabs, 3 runs (at most 128 atoms): from 1.7 min (1 face) to 11 min (12 faces) on 16 vCPUs (AMD EPYC), summing to 15 min.", "r²SCAN+rVV10 relaxation in a fixed cell, 8 runs (cell with vacuum): from 19 s (32 atoms, 4 k-points, 5 steps) to 40 s (48 atoms, 6 k-points, 7 steps) on 16 vCPUs (AMD EPYC), summing to 3.7 min.", "r²SCAN+rVV10 single point, 8 runs (cell with vacuum): from 11 s (32 atoms, 9 k-points) to 29 s (48 atoms, 12 k-points) on 16 vCPUs (AMD EPYC), summing to 2.5 min.", "r²SCAN+rVV10 single point, 7 runs: from 11 s (16 atoms, 36 k-points) to 38 s (32 atoms, 4 k-points, cell with vacuum) on 4 vCPUs (AMD EPYC), summing to 2.8 min.", "r²SCAN+rVV10 single point with band energies, 4 runs (48 atoms, bands at 16 k-points, cell with vacuum): from 34 s (9 k-points) to 57 s (12 k-points) on 16 vCPUs (AMD EPYC), summing to 3.1 min.", "r²SCAN+rVV10 single point with band energies, 2 runs (16 atoms, bands at 1 k-point): 13 s (3×3×3 k-mesh) and 13 s (16 k-points) on 4 vCPUs (AMD EPYC).", "HSE06 single point with band energies (16 atoms, 3×3×3 k-mesh, bands at 2 k-points): 16 s on 16 vCPUs (AMD EPYC).", "HSE06 single point, 4 runs (32 atoms, 4 k-points, cell with vacuum): 29 to 43 s each on 16 vCPUs (AMD EPYC), summing to 2.5 min.", "Together these used 7.4 vCPU-hours.", "These runs were for 4 cuts of its faces together."]}}